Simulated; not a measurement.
{"formula": "Cr3B7O13F", "space_group": "F-43c", "property": "relaxed structure and formation energy", "method": {"name": "r²SCAN+U (U = 1 eV on Cr)", "program": "dft", "known_error": "On oxides and halides with a U in our tests, it missed measured formation enthalpies by 0.03 eV per atom and volumes by 1% on average. Its competing phases and elements may have used any of our builds. Put on one zero, their energies agreed within 0.13 meV per atom in nine of ten, but about one magnetic run in fifty ended in another state."}, "notes": ["A learned potential took the relaxation's first steps, and DFT finished it. No distortion of lower symmetry was looked for, except any that an order of spins or orbitals brings, so the crystal may be unstable against one.", "The hull is built from a list of measured and predicted phases of these elements, in the same method. Most of those were relaxed by a learned potential and then loosely by DFT, which in a few left the potential's cell as it was.", "The energies of the metals with a U, and of O₂, F₂ and Cl₂, each have a shift that is fitted to measured formation enthalpies.", "In our tests on fluorides of Cr and Co, the method favoured the metal's higher valence by about 0.2 eV per metal atom, which bears on the energy above the hull.", "A label such as B1 counts that element's sites, in the structure's order.", "Our list of phases has no other structure of this formula, so none was compared.", "The relaxed crystal is itself among the listed phases, one from the Materials Project.", "In our tests on oxides, the gap in r²SCAN with a U missed measured ones by 0.5 eV on average, and was about as often too wide as too narrow.", "r²SCAN+U can choose the wrong magnetic order, or give one to a crystal that really has none."], "caution": "Some of these results are doubtful; see the notes after them.", "values": {"formation_energy_eV_per_atom": -2.51, "energy_above_hull_meV_per_atom": 7, "band_gap_eV": 2.9, "gap_is_direct": true, "least_direct_gap_eV": 2.9, "density_g_per_cm3": 3.46, "volume_Å3_per_atom": 9.17, "magnetic_order": "antiferromagnetic", "kind_of_order_is_decided_in_this_method": false, "net_moment_μB_per_formula_unit": 0.0, "dimensions_of_bonding": 3, "is_polar": false, "nearest_neighbours_Å": {"B–O": 1.43, "Cr–O": 2.05, "Cr–F": 3.02}, "neighbours": {"Cr": "4 O at 2.05 Å and 2 F at 3.02 Å [CrO₄ square]", "B1": "4 O at 1.46 Å", "B2": "4 O (3 at 1.43 and 1 at 1.68 Å)", "O1": "4 B at 1.68 Å", "O2": "2 B at 1.43 and 1.46 Å (117° apart) and 1 Cr at 2.05 Å", "F": "6 Cr at 3.02 Å"}, "shortest_distances_of_other_pairs_Å": {"Cr–B": 3.02}, "lowest_mixture_of_other_formulas": [{"formula": "B2O3", "space_group": "P3_121", "share_of_atoms": 0.556, "formation_energy_eV_per_atom": -2.632, "structure_is_from": "the Materials Project"}, {"formula": "CrBO3", "space_group": "R-3c", "share_of_atoms": 0.347, "formation_energy_eV_per_atom": -2.55, "structure_is_from": "the Materials Project"}, {"formula": "CrF3", "space_group": "R-3c", "share_of_atoms": 0.056, "formation_energy_eV_per_atom": -3.044, "structure_is_from": "the Materials Project"}, {"formula": "Cr", "share_of_atoms": 0.042}], "energy_above_that_mixture_meV_per_atom": 7}, "structure": {"cell": {"a": 12.074}, "sites": [["Cr", "24c", 0, 0.25, 0.25], ["B", "24d", 0.25, 0, 0], ["B", "32e", 0.0801, 0.0801, 0.0801], ["O", "8a", 0, 0, 0], ["O", "96h", 0.0188, 0.0969, 0.1799], ["F", "8b", 0.25, 0.25, 0.25]], "relaxed_in": "r²SCAN+U (U = 1 eV on Cr)", "before_relaxation": {"source": "a calculated one from the Alexandria database", "space_group": "F-43c", "cell": {"a": 12.231}, "sites": [["Cr", "24c", 0, 0.25, 0.25], ["B", "24d", 0.25, 0, 0], ["B", "32e", 0.0802, 0.0802, 0.0802], ["O", "8a", 0, 0, 0], ["O", "96h", 0.0201, 0.096, 0.1801], ["F", "8b", 0.25, 0.25, 0.25]]}}, "notes_on_the_results": {"notes": ["Through its 4 O and 2 F, Cr shares corners with 10 Cr (Cr–F–Cr 90 to 180°) and 8 B. Through its 4 O, B1 shares corners with 4 Cr and 4 B (B–O–B 117°). Through its 4 O, B2 shares corners with 3 Cr and 6 B (B–O–B 109 to 117°).", "The formation energy is relative to Cr's fitted energy, α-rhombohedral B, O₂'s fitted energy and F₂'s fitted energy.", "The lowest calculated mixture of competing phases rests on the fitted energy of Cr, with which that metal's compounds are usually off by 0.1 eV for each of its atoms, and seldom by over 0.3. Alloys and other metal-rich compounds of Cr are left out in r²SCAN+U, and one of them might lower the mixture.", "The magnetic order is undecided, since the lowest states are too close to rank with confidence.", "The gap depends on the order: in r²SCAN+U and on the same k-points, another state, with a net moment of 4.0 μB per formula unit, has a gap that is 0.36 eV narrower.", "Occupations of the d shells' natural orbitals, out of 1 for each spin, with U = 1 eV on Cr: Cr, majority 0.99 × 3, 0.96, 0.21 and minority 0.15, 0.05, 0.03 × 3.", "The electrons with a U may settle in several states, and this is the lowest that a search found in this cell.", "The band gap is direct, at X. The valence bands are as high at L, to within 0.01 eV."]}, "run_times": {"relaxation_and_ground_state": ["The learned potential PET-OMat, first guess at the structure, which DFT may not use (48 atoms): 8 s on 4 vCPUs (Intel Xeon).", "r²SCAN+U single point, 4 runs (48 atoms, spin-polarised): from 22 s (3×3×3 k-mesh) to 35 s (32 k-points, light settings) on 4 vCPUs (AMD EPYC), summing to 1.9 min.", "r²SCAN+U single point, 11 runs (spin-polarised, light settings): from 10 s (48 atoms, 3×3×3 k-mesh) to 29 s (96 atoms, 16 k-points) on 16 vCPUs (AMD EPYC), summing to 3.0 min.", "r²SCAN+U search for the lowest filling of the orbitals, 2 runs (48 atoms, spin-polarised, light settings): 33 s (9 k-points) and 1.7 min (2×2×2 k-mesh) on 4 vCPUs (AMD EPYC).", "r²SCAN+U relaxation, 7 runs (spin-polarised): from 27 s (48 atoms, 108 k-points, 2 steps) to 2.2 min (96 atoms, 54 k-points, 4 steps) on 16 vCPUs (AMD EPYC), summing to 6.7 min.", "r²SCAN+U single point with band energies, 2 runs (48 atoms, 108 k-points, spin-polarised): 74 s (bands at 44 k-points) and 82 s (bands at 33 k-points) on 16 vCPUs (AMD EPYC).", "Together these used 3.6 vCPU-hours."]}}